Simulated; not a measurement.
{"material": "amorphous Y₀.₆Al₀.₄O₁.₅ on 4H-SiC", "family": "amorphous insulators on GaN and silicon carbide", "design": {"channel": "4H-SiC", "host": "Y", "guest": "Al", "share": 0.4, "nitrogen": 0}, "what": "one periodic stack of amorphous Y₀.₆Al₀.₄O₁.₅ and 4H-SiC(0001), with two interfaces", "formula": "Al16Y24C120H24O72Si120", "method": "Quenched from the melt with the learned potential PET-MAD, and partly relaxed in r²SCAN with the channel's inner planes held. The barriers use this stack's line-up, HSE06 edges for the channel, and dielectric-dependent PBE0 edges for the vibrating glass. The channel is two mirrored halves, whose backs are capped with hydrogen and face each other across a gap.", "check_against_measurements": {"summary": "Barriers for holes were compared with 18 photoemission values from three groups, mostly of simple oxides on GaN. A change of insulator within one group's values was 0.63 eV off, against 1.03 eV for predicting no change, but among the metal oxides alone it was hardly better than predicting no change. Barriers for electrons failed the same check (1.6 eV off, no better than no change), and oxynitrides, the interface's own dipole and the other properties are unchecked.", "properties": {"barrier for holes": {"bar": "missed, with an error in a change of 0.63 eV, where 0.5 was allowed and predicting no change gives 1.03", "least_change_taken_as_resolved": "0.65 eV"}}, "failed": {"barrier for electrons": "an error in a change of 1.63 eV, against a bar of 0.50 and 1.60 for predicting no change"}}, "known_limit": "Against 12 measured cases on GaN and SiC, ten of this method's conduction edges were within about 0.8 eV, as often high as low. MgO's was about 3 eV too low, and that of an oxide of Al and Ti 1.5 eV too high. So a change in the barrier for electrons between insulators was no better than predicting none.", "caveats": ["By our own rule, a cell is partly crystallised if its cations' strongest Bragg peak is over half a perfect crystal's. Glassy ones have 0.15 to 0.4 of it, and some lie between.", "The hybrid's gaps of these glasses can miss those of real films by about 2 eV either way. Silica's is 9.9 eV against a measured 8.9 (Afanas'ev and Stesmans, 2000), and MgO's barriers on GaN are 2.3 eV for holes and 0.1 for electrons, against a measured 1.2 and 2.8 (Supardan and colleagues, 2019)."], "quench_ps": 13.8, "partly_crystallised": false, "strongest_bragg_peak_of_the_cations": 0.206, "barriers_ev": {"electrons": 0.572, "holes": 2.497}, "r2scan_gap_at_one_k_point_ev": 2.668, "largest_force_left_ev_angstrom": 0.396, "structure_from_learned_potential": {"lattice_angstrom": [[9.228, 5.328, 0.0], [-9.228, 5.328, 0.0], [0.0, 0.0, 44.819]], "sites_fractional": [["Si", 0.9939, 0.5027, 0.6112], ["Si", 0.1636, 0.8347, 0.6107], ["Si", 0.9998, 0.0062, 0.611], ["Si", 0.1637, 0.337, 0.6115], ["Si", 0.3239, 0.6611, 0.6095], ["Si", 0.3361, 0.1694, 0.6138], ["Si", 0.4942, 0.5028, 0.6114], ["Si", 0.6687, 0.839, 0.6107], ["Si", 0.4946, 0.0011, 0.6127], ["Si", 0.6637, 0.3403, 0.6134], ["Si", 0.8254, 0.6686, 0.6137], ["Si", 0.8314, 0.171, 0.6122], ["C", 0.1614, 0.667, 0.5966], ["C", 0.3316, 0.0025, 0.5977], ["C", 0.1692, 0.1715, 0.5989], ["C", 0.3279, 0.4986, 0.5964], ["C", 0.4957, 0.8336, 0.5988], ["C", 0.498, 0.3362, 0.5982], ["C", 0.6629, 0.6693, 0.5975], ["C", 0.8334, 0.0062, 0.597], ["C", 0.6634, 0.1695, 0.5995], ["C", 0.8292, 0.504, 0.5983], ["C", 0.9951, 0.8353, 0.5986], ["C", 0.997, 0.3358, 0.5974], ["Si", 0.1654, 0.6665, 0.5548], ["Si", 0.3334, 0.0009, 0.5555], ["Si", 0.1678, 0.1678, 0.5558], ["Si", 0.3322, 0.4991, 0.5547], ["Si", 0.4992, 0.8335, 0.5556], ["Si", 0.4997, 0.3335, 0.5559], ["Si", 0.6663, 0.6669, 0.5555], ["Si", 0.8335, 0.0013, 0.5551], ["Si", 0.666, 0.1673, 0.5561], ["Si", 0.8323, 0.5008, 0.5558], ["Si", 0.9985, 0.8333, 0.5558], ["Si", 0.9994, 0.3335, 0.5553], ["C", 0.1667, 0.5, 0.5413], ["C", 0.3333, 0.8333, 0.5413], ["C", 0.1667, 1.0, 0.5413], ["C", 0.3333, 0.3333, 0.5413], ["C", 0.5, 0.6667, 0.5413], ["C", 0.5, 0.1667, 0.5413], ["C", 0.6667, 0.5, 0.5413], ["C", 0.8333, 0.8333, 0.5413], ["C", 0.6667, 1.0, 0.5413], ["C", 0.8333, 0.3333, 0.5413], ["C", 0.0, 0.6667, 0.5413], ["C", 0.0, 0.1667, 0.5413], ["Si", 0.1667, 0.5, 0.4991], ["Si", 0.3333, 0.8333, 0.4991], ["Si", 0.1667, 1.0, 0.4991], ["Si", 0.3333, 0.3333, 0.4991], ["Si", 0.5, 0.6667, 0.4991], ["Si", 0.5, 0.1667, 0.4991], ["Si", 0.6667, 0.5, 0.4991], ["Si", 0.8333, 0.8333, 0.4991], ["Si", 0.6667, 1.0, 0.4991], ["Si", 0.8333, 0.3333, 0.4991], ["Si", 0.0, 0.6667, 0.4991], ["Si", 0.0, 0.1667, 0.4991], ["C", 0.1667, 0.6667, 0.485], ["C", 0.3333, 0.0, 0.485], ["C", 0.1667, 0.1667, 0.485], ["C", 0.3333, 0.5, 0.485], ["C", 0.5, 0.8333, 0.485], ["C", 0.5, 0.3333, 0.485], ["C", 0.6667, 0.6667, 0.485], ["C", 0.8333, 0.0, 0.485], ["C", 0.6667, 0.1667, 0.485], ["C", 0.8333, 0.5, 0.485], ["C", 0.0, 0.8333, 0.485], ["C", 0.0, 0.3333, 0.485], ["Si", 0.1667, 0.6667, 0.4429], ["Si", 0.3333, 0.0, 0.4429], ["Si", 0.1667, 0.1667, 0.4429], ["Si", 0.3333, 0.5, 0.4429], ["Si", 0.5, 0.8333, 0.4429], ["Si", 0.5, 0.3333, 0.4429], ["Si", 0.6667, 0.6667, 0.4429], ["Si", 0.8333, 0.0, 0.4429], ["Si", 0.6667, 0.1667, 0.4429], ["Si", 0.8333, 0.5, 0.4429], ["Si", 0.0, 0.8333, 0.4429], ["Si", 0.0, 0.3333, 0.4429], ["C", 1.0, 0.5, 0.429], ["C", 0.1667, 0.8333, 0.429], ["C", 0.0, 0.0, 0.429], ["C", 0.1667, 0.3333, 0.429], ["C", 0.3333, 0.6667, 0.429], ["C", 0.3333, 0.1667, 0.429], ["C", 0.5, 0.5, 0.429], ["C", 0.6667, 0.8333, 0.429], ["C", 0.5, 1.0, 0.429], ["C", 0.6667, 0.3333, 0.429], ["C", 0.8333, 0.6667, 0.429], ["C", 0.8333, 0.1667, 0.429], ["Si", 1.0, 0.5, 0.3867], ["Si", 0.1667, 0.8333, 0.3867], ["Si", 0.0, 0.0, 0.3867], ["Si", 0.1667, 0.3333, 0.3867], ["Si", 0.3333, 0.6667, 0.3867], ["Si", 0.3333, 0.1667, 0.3867], ["Si", 0.5, 0.5, 0.3867], ["Si", 0.6667, 0.8333, 0.3867], ["Si", 0.5, 1.0, 0.3867], ["Si", 0.6667, 0.3333, 0.3867], ["Si", 0.8333, 0.6667, 0.3867], ["Si", 0.8333, 0.1667, 0.3867], ["C", 0.1667, 0.6667, 0.3727], ["C", 0.3333, 0.0, 0.3727], ["C", 0.1667, 0.1667, 0.3727], ["C", 0.3333, 0.5, 0.3727], ["C", 0.5, 0.8333, 0.3727], ["C", 0.5, 0.3333, 0.3727], ["C", 0.6667, 0.6667, 0.3727], ["C", 0.8333, 0.0, 0.3727], ["C", 0.6667, 0.1667, 0.3727], ["C", 0.8333, 0.5, 0.3727], ["C", 0.0, 0.8333, 0.3727], ["C", 0.0, 0.3333, 0.3727], ["H", 0.1667, 0.6667, 0.3488], ["H", 0.3333, 0.0, 0.3488], ["H", 0.1667, 0.1667, 0.3488], ["H", 0.3333, 0.5, 0.3488], ["H", 0.5, 0.8333, 0.3488], ["H", 0.5, 0.3333, 0.3488], ["H", 0.6667, 0.6667, 0.3488], ["H", 0.8333, 0.0, 0.3488], ["H", 0.6667, 0.1667, 0.3488], ["H", 0.8333, 0.5, 0.3488], ["H", 0.0, 0.8333, 0.3488], ["H", 0.0, 0.3333, 0.3488], ["Si", 0.002, 0.5035, 0.9994], ["Si", 0.1708, 0.8366, 0.9993], ["Si", 0.0026, 0.9996, 0.0014], ["Si", 0.1628, 0.3311, 0.0017], ["Si", 0.3335, 0.6691, 0.0008], ["Si", 0.3362, 0.1732, 0.9993], ["Si", 0.503, 0.5068, 0.999], ["Si", 0.6745, 0.8385, 0.0002], ["Si", 0.512, 0.0064, 0.9979], ["Si", 0.6688, 0.3392, 0.998], ["Si", 0.8366, 0.6723, 0.9986], ["Si", 0.8371, 0.1687, 1.0], ["C", 0.1684, 0.6695, 0.0146], ["C", 0.3404, 0.005, 0.0119], ["C", 0.1683, 0.1668, 0.0147], ["C", 0.3333, 0.5011, 0.0135], ["C", 0.5043, 0.8363, 0.0129], ["C", 0.503, 0.3391, 0.0133], ["C", 0.67, 0.6703, 0.0137], ["C", 0.8373, 0.0034, 0.0149], ["C", 0.6718, 0.1728, 0.013], ["C", 0.835, 0.5043, 0.0125], ["C", 0.0034, 0.8345, 0.0139], ["C", 0.9993, 0.3361, 0.0143], ["Si", 0.1667, 0.6671, 0.0563], ["Si", 0.335, 0.0009, 0.0553], ["Si", 0.167, 0.1664, 0.0566], ["Si", 0.3335, 0.5001, 0.0561], ["Si", 0.5008, 0.8342, 0.0558], ["Si", 0.5008, 0.3345, 0.0557], ["Si", 0.6673, 0.667, 0.056], ["Si", 0.8339, 0.0006, 0.0566], ["Si", 0.6674, 0.168, 0.0557], ["Si", 0.8333, 0.5007, 0.0555], ["Si", 0.0004, 0.833, 0.0561], ["Si", 0.9994, 0.3338, 0.0563], ["C", 0.1667, 0.5, 0.0701], ["C", 0.3333, 0.8333, 0.0701], ["C", 0.1667, 1.0, 0.0701], ["C", 0.3333, 0.3333, 0.0701], ["C", 0.5, 0.6667, 0.0701], ["C", 0.5, 0.1667, 0.0701], ["C", 0.6667, 0.5, 0.0701], ["C", 0.8333, 0.8333, 0.0701], ["C", 0.6667, 1.0, 0.0701], ["C", 0.8333, 0.3333, 0.0701], ["C", 0.0, 0.6667, 0.0701], ["C", 0.0, 0.1667, 0.0701], ["Si", 0.1667, 0.5, 0.1124], ["Si", 0.3333, 0.8333, 0.1124], ["Si", 0.1667, 1.0, 0.1124], ["Si", 0.3333, 0.3333, 0.1124], ["Si", 0.5, 0.6667, 0.1124], ["Si", 0.5, 0.1667, 0.1124], ["Si", 0.6667, 0.5, 0.1124], ["Si", 0.8333, 0.8333, 0.1124], ["Si", 0.6667, 1.0, 0.1124], ["Si", 0.8333, 0.3333, 0.1124], ["Si", 0.0, 0.6667, 0.1124], ["Si", 0.0, 0.1667, 0.1124], ["C", 0.1667, 0.6667, 0.1264], ["C", 0.3333, 0.0, 0.1264], ["C", 0.1667, 0.1667, 0.1264], ["C", 0.3333, 0.5, 0.1264], ["C", 0.5, 0.8333, 0.1264], ["C", 0.5, 0.3333, 0.1264], ["C", 0.6667, 0.6667, 0.1264], ["C", 0.8333, 0.0, 0.1264], ["C", 0.6667, 0.1667, 0.1264], ["C", 0.8333, 0.5, 0.1264], ["C", 0.0, 0.8333, 0.1264], ["C", 0.0, 0.3333, 0.1264], ["Si", 0.1667, 0.6667, 0.1685], ["Si", 0.3333, 0.0, 0.1685], ["Si", 0.1667, 0.1667, 0.1685], ["Si", 0.3333, 0.5, 0.1685], ["Si", 0.5, 0.8333, 0.1685], ["Si", 0.5, 0.3333, 0.1685], ["Si", 0.6667, 0.6667, 0.1685], ["Si", 0.8333, 0.0, 0.1685], ["Si", 0.6667, 0.1667, 0.1685], ["Si", 0.8333, 0.5, 0.1685], ["Si", 0.0, 0.8333, 0.1685], ["Si", 0.0, 0.3333, 0.1685], ["C", 1.0, 0.5, 0.1825], ["C", 0.1667, 0.8333, 0.1825], ["C", 0.0, 0.0, 0.1825], ["C", 0.1667, 0.3333, 0.1825], ["C", 0.3333, 0.6667, 0.1825], ["C", 0.3333, 0.1667, 0.1825], ["C", 0.5, 0.5, 0.1825], ["C", 0.6667, 0.8333, 0.1825], ["C", 0.5, 1.0, 0.1825], ["C", 0.6667, 0.3333, 0.1825], ["C", 0.8333, 0.6667, 0.1825], ["C", 0.8333, 0.1667, 0.1825], ["Si", 1.0, 0.5, 0.2247], ["Si", 0.1667, 0.8333, 0.2247], ["Si", 0.0, 0.0, 0.2247], ["Si", 0.1667, 0.3333, 0.2247], ["Si", 0.3333, 0.6667, 0.2247], ["Si", 0.3333, 0.1667, 0.2247], ["Si", 0.5, 0.5, 0.2247], ["Si", 0.6667, 0.8333, 0.2247], ["Si", 0.5, 1.0, 0.2247], ["Si", 0.6667, 0.3333, 0.2247], ["Si", 0.8333, 0.6667, 0.2247], ["Si", 0.8333, 0.1667, 0.2247], ["C", 0.1667, 0.6667, 0.2388], ["C", 0.3333, 0.0, 0.2388], ["C", 0.1667, 0.1667, 0.2388], ["C", 0.3333, 0.5, 0.2388], ["C", 0.5, 0.8333, 0.2388], ["C", 0.5, 0.3333, 0.2388], ["C", 0.6667, 0.6667, 0.2388], ["C", 0.8333, 0.0, 0.2388], ["C", 0.6667, 0.1667, 0.2388], ["C", 0.8333, 0.5, 0.2388], ["C", 0.0, 0.8333, 0.2388], ["C", 0.0, 0.3333, 0.2388], ["H", 0.1667, 0.6667, 0.2627], ["H", 0.3333, 0.0, 0.2627], ["H", 0.1667, 0.1667, 0.2627], ["H", 0.3333, 0.5, 0.2627], ["H", 0.5, 0.8333, 0.2627], ["H", 0.5, 0.3333, 0.2627], ["H", 0.6667, 0.6667, 0.2627], ["H", 0.8333, 0.0, 0.2627], ["H", 0.6667, 0.1667, 0.2627], ["H", 0.8333, 0.5, 0.2627], ["H", 0.0, 0.8333, 0.2627], ["H", 0.0, 0.3333, 0.2627], ["O", 0.3034, 0.6346, 0.6459], ["Y", 0.4786, 0.1529, 0.9328], ["O", 0.6157, 0.7107, 0.6977], ["Y", 0.4909, 0.7984, 0.6734], ["O", 0.8177, 0.9885, 0.7698], ["Al", 0.1608, 0.8022, 0.6833], ["O", 0.9729, 0.8308, 0.9079], ["O", 0.484, 0.4304, 0.7299], ["O", 0.847, 0.1549, 0.963], ["O", 0.3061, 0.9992, 0.9079], ["O", 0.1844, 0.2584, 0.8466], ["O", 0.0293, 0.3884, 0.6985], ["Y", 0.2116, 0.9328, 0.7487], ["O", 0.4438, 0.1158, 0.7567], ["O", 0.1661, 0.832, 0.6464], ["O", 0.292, 0.8738, 0.7882], ["Y", 0.6192, 0.8068, 0.7429], ["Y", 0.5929, 0.4933, 0.6837], ["O", 0.6967, 0.5335, 0.7861], ["O", 0.7597, 0.2265, 0.7375], ["O", 0.1696, 0.823, 0.963], ["Y", 0.9433, 0.1837, 0.7427], ["O", 0.3789, 0.4132, 0.7892], ["O", 0.3768, 0.6333, 0.753], ["O", 0.1748, 0.3515, 0.7454], ["Y", 0.0799, 0.4281, 0.8288], ["O", 0.1391, 0.3048, 0.9658], ["O", 0.2952, 0.6655, 0.8473], ["Al", 0.1409, 0.8469, 0.9003], ["O", 0.1824, 0.8564, 0.8622], ["O", 0.8326, 0.2767, 0.8453], ["O", 0.8144, 0.7589, 0.7413], ["O", 0.6664, 0.3528, 0.65], ["Y", 0.8184, 0.8111, 0.8707], ["Y", 0.8397, 0.8127, 0.7889], ["Al", 0.573, 0.0716, 0.7356], ["O", 0.5474, 0.0214, 0.9614], ["O", 0.5011, 0.5229, 0.9624], ["O", 0.8073, 0.6693, 0.6501], ["Y", 0.3159, 0.3625, 0.9327], ["O", 0.5616, 0.4717, 0.8404], ["Al", 0.4251, 0.0905, 0.6752], ["Y", 0.5106, 0.7183, 0.9315], ["O", 0.3228, 0.6704, 0.9637], ["O", 0.1808, 0.6972, 0.9091], ["O", 0.9931, 0.4989, 0.648], ["O", 0.4796, 0.5043, 0.6471], ["Y", 0.1836, 0.1919, 0.8023], ["O", 0.5573, 0.9165, 0.9088], ["Y", 0.4057, 0.2709, 0.8611], ["Y", 0.9691, 0.1835, 0.8785], ["Y", 0.1488, 0.5517, 0.7356], ["O", 0.0524, 0.6846, 0.749], ["O", 0.9934, 0.9928, 0.9643], ["Y", 0.6275, 0.3541, 0.7527], ["O", 0.7825, 0.496, 0.714], ["O", 0.6474, 0.2487, 0.7979], ["O", 0.341, 0.5506, 0.9055], ["Al", 0.9038, 0.6697, 0.7282], ["O", 0.0029, 0.5634, 0.8131], ["O", 0.999, 0.2526, 0.7954], ["O", 0.1451, 0.3403, 0.6497], ["O", 0.6634, 0.3441, 0.9614], ["Al", 0.7402, 0.2808, 0.8788], ["O", 0.1145, 0.2042, 0.9133], ["O", 0.9989, 0.0272, 0.6476], ["O", 0.081, 0.9595, 0.7849], ["O", 0.9396, 0.0804, 0.7003], ["O", 0.8458, 0.1826, 0.6497], ["Al", 0.7102, 0.0455, 0.9326], ["O", 0.8764, 0.7291, 0.8322], ["Al", 0.5491, 0.5328, 0.8051], ["O", 0.0081, 0.7927, 0.7], ["O", 0.4868, 0.9956, 0.6502], ["Al", 0.0004, 0.1452, 0.945], ["Al", 0.4658, 0.081, 0.7979], ["O", 0.3553, 0.1382, 0.8186], ["Y", 0.1071, 0.7958, 0.8194], ["O", 0.0152, 0.516, 0.963], ["Al", 0.1656, 0.6685, 0.9484], ["Y", 0.7957, 0.3219, 0.6849], ["Y", 0.4209, 0.7746, 0.8024], ["Al", 0.3608, 0.4536, 0.7514], ["O", 0.8406, 0.9952, 0.8458], ["O", 0.5181, 0.9799, 0.8269], ["O", 0.5487, 0.1751, 0.875], ["Y", 0.4255, 0.9384, 0.8725], ["O", 0.6964, 0.7055, 0.9126], ["O", 0.3372, 0.1879, 0.963], ["O", 0.5628, 0.9325, 0.7126], ["O", 0.5942, 0.7161, 0.7985], ["O", 0.2106, 0.6681, 0.6935], ["Y", 0.7573, 0.1024, 0.8086], ["Al", 0.2235, 0.5846, 0.8842], ["Y", 0.7108, 0.5106, 0.925], ["O", 0.3519, 0.1656, 0.6502], ["O", 0.8508, 0.0014, 0.9193], ["Y", 0.7746, 0.4654, 0.8278], ["O", 0.4854, 0.3463, 0.9095], ["O", 0.7772, 0.461, 0.8815], ["Y", 0.8476, 0.852, 0.6805], ["O", 0.562, 0.1947, 0.7017], ["O", 0.2964, 0.9607, 0.7007], ["O", 0.5645, 0.9664, 0.7706], ["O", 0.7795, 0.1996, 0.908], ["Al", 0.1415, 0.5066, 0.6673], ["O", 0.6919, 0.8489, 0.9635], ["Al", 0.9972, 0.1769, 0.6666], ["O", 0.6818, 0.8578, 0.6469], ["O", 0.0702, 0.4229, 0.8764], ["O", 0.8353, 0.688, 0.9618], ["Al", 0.8541, 0.8428, 0.9385]]}, "structure_after_r2scan": {"lattice_angstrom": [[9.228, 5.328, 0.0], [-9.228, 5.328, 0.0], [0.0, 0.0, 44.819]], "sites_fractional": [["Si", 0.9945, 0.4993, 0.6108], ["Si", 0.1634, 0.8317, 0.6113], ["Si", 0.001, 0.0045, 0.6109], ["Si", 0.1646, 0.3336, 0.6109], ["Si", 0.3249, 0.6592, 0.6099], ["Si", 0.3359, 0.1665, 0.6135], ["Si", 0.4958, 0.5008, 0.6115], ["Si", 0.6705, 0.8359, 0.6106], ["Si", 0.4962, 0.9989, 0.6133], ["Si", 0.6661, 0.3376, 0.6121], ["Si", 0.8276, 0.6649, 0.6128], ["Si", 0.8328, 0.1674, 0.6117], ["C", 0.1624, 0.6654, 0.5968], ["C", 0.332, 0.9992, 0.5981], ["C", 0.1698, 0.169, 0.5984], ["C", 0.3294, 0.4973, 0.5965], ["C", 0.4971, 0.8316, 0.5992], ["C", 0.4987, 0.3341, 0.5981], ["C", 0.6641, 0.6667, 0.5973], ["C", 0.8341, 0.0031, 0.5968], ["C", 0.6643, 0.1665, 0.5993], ["C", 0.8312, 0.5014, 0.5974], ["C", 0.9967, 0.8339, 0.5985], ["C", 0.9979, 0.3333, 0.5971], ["Si", 0.1656, 0.6662, 0.5551], ["Si", 0.3335, 0.0002, 0.5558], ["Si", 0.1679, 0.1673, 0.5557], ["Si", 0.3324, 0.4989, 0.5549], ["Si", 0.4992, 0.833, 0.5558], ["Si", 0.4997, 0.3333, 0.5558], ["Si", 0.6664, 0.6664, 0.5554], ["Si", 0.8336, 0.0007, 0.5551], ["Si", 0.666, 0.1665, 0.556], ["Si", 0.8328, 0.5005, 0.5554], ["Si", 0.9989, 0.8332, 0.5558], ["Si", 0.9995, 0.3331, 0.5552], ["C", 0.1667, 0.5, 0.5413], ["C", 0.3333, 0.8333, 0.5413], ["C", 0.1667, 1.0, 0.5413], ["C", 0.3333, 0.3333, 0.5413], ["C", 0.5, 0.6667, 0.5413], ["C", 0.5, 0.1667, 0.5413], ["C", 0.6667, 0.5, 0.5413], ["C", 0.8333, 0.8333, 0.5413], ["C", 0.6667, 1.0, 0.5413], ["C", 0.8333, 0.3333, 0.5413], ["C", 0.0, 0.6667, 0.5413], ["C", 0.0, 0.1667, 0.5413], ["Si", 0.1667, 0.5, 0.4991], ["Si", 0.3333, 0.8333, 0.4991], ["Si", 0.1667, 1.0, 0.4991], ["Si", 0.3333, 0.3333, 0.4991], ["Si", 0.5, 0.6667, 0.4991], ["Si", 0.5, 0.1667, 0.4991], ["Si", 0.6667, 0.5, 0.4991], ["Si", 0.8333, 0.8333, 0.4991], ["Si", 0.6667, 1.0, 0.4991], ["Si", 0.8333, 0.3333, 0.4991], ["Si", 0.0, 0.6667, 0.4991], ["Si", 0.0, 0.1667, 0.4991], ["C", 0.1667, 0.6667, 0.485], ["C", 0.3333, 0.0, 0.485], ["C", 0.1667, 0.1667, 0.485], ["C", 0.3333, 0.5, 0.485], ["C", 0.5, 0.8333, 0.485], ["C", 0.5, 0.3333, 0.485], ["C", 0.6667, 0.6667, 0.485], ["C", 0.8333, 0.0, 0.485], ["C", 0.6667, 0.1667, 0.485], ["C", 0.8333, 0.5, 0.485], ["C", 0.0, 0.8333, 0.485], ["C", 0.0, 0.3333, 0.485], ["Si", 0.1667, 0.6667, 0.4429], ["Si", 0.3333, 0.0, 0.4429], ["Si", 0.1667, 0.1667, 0.4429], ["Si", 0.3333, 0.5, 0.4429], ["Si", 0.5, 0.8333, 0.4429], ["Si", 0.5, 0.3333, 0.4429], ["Si", 0.6667, 0.6667, 0.4429], ["Si", 0.8333, 0.0, 0.4429], ["Si", 0.6667, 0.1667, 0.4429], ["Si", 0.8333, 0.5, 0.4429], ["Si", 0.0, 0.8333, 0.4429], ["Si", 0.0, 0.3333, 0.4429], ["C", 1.0, 0.5, 0.429], ["C", 0.1667, 0.8333, 0.429], ["C", 0.0, 0.0, 0.429], ["C", 0.1667, 0.3333, 0.429], ["C", 0.3333, 0.6667, 0.429], ["C", 0.3333, 0.1667, 0.429], ["C", 0.5, 0.5, 0.429], ["C", 0.6667, 0.8333, 0.429], ["C", 0.5, 1.0, 0.429], ["C", 0.6667, 0.3333, 0.429], ["C", 0.8333, 0.6667, 0.429], ["C", 0.8333, 0.1667, 0.429], ["Si", 1.0, 0.5, 0.3867], ["Si", 0.1667, 0.8333, 0.3867], ["Si", 0.0, 0.0, 0.3867], ["Si", 0.1667, 0.3333, 0.3867], ["Si", 0.3333, 0.6667, 0.3867], ["Si", 0.3333, 0.1667, 0.3867], ["Si", 0.5, 0.5, 0.3867], ["Si", 0.6667, 0.8333, 0.3867], ["Si", 0.5, 1.0, 0.3867], ["Si", 0.6667, 0.3333, 0.3867], ["Si", 0.8333, 0.6667, 0.3867], ["Si", 0.8333, 0.1667, 0.3867], ["C", 0.1667, 0.6667, 0.3727], ["C", 0.3333, 0.0, 0.3727], ["C", 0.1667, 0.1667, 0.3727], ["C", 0.3333, 0.5, 0.3727], ["C", 0.5, 0.8333, 0.3727], ["C", 0.5, 0.3333, 0.3727], ["C", 0.6667, 0.6667, 0.3727], ["C", 0.8333, 0.0, 0.3727], ["C", 0.6667, 0.1667, 0.3727], ["C", 0.8333, 0.5, 0.3727], ["C", 0.0, 0.8333, 0.3727], ["C", 0.0, 0.3333, 0.3727], ["H", 0.1667, 0.6667, 0.3488], ["H", 0.3333, 0.0, 0.3488], ["H", 0.1667, 0.1667, 0.3488], ["H", 0.3333, 0.5, 0.3488], ["H", 0.5, 0.8333, 0.3488], ["H", 0.5, 0.3333, 0.3488], ["H", 0.6667, 0.6667, 0.3488], ["H", 0.8333, 0.0, 0.3488], ["H", 0.6667, 0.1667, 0.3488], ["H", 0.8333, 0.5, 0.3488], ["H", 0.0, 0.8333, 0.3488], ["H", 0.0, 0.3333, 0.3488], ["Si", 0.0009, 0.5002, 0.9992], ["Si", 0.1709, 0.8332, 0.999], ["Si", 0.0012, 0.995, 0.0012], ["Si", 0.1628, 0.328, 0.0011], ["Si", 0.3331, 0.6648, 0.0008], ["Si", 0.3361, 0.1679, 0.9995], ["Si", 0.5014, 0.5015, 0.9993], ["Si", 0.6721, 0.8356, 0.0], ["Si", 0.5095, 0.0004, 0.9995], ["Si", 0.6672, 0.3339, 0.999], ["Si", 0.836, 0.669, 0.9986], ["Si", 0.8371, 0.1649, 0.0005], ["C", 0.1679, 0.6662, 0.0143], ["C", 0.3389, 0.0007, 0.0124], ["C", 0.1675, 0.1634, 0.0143], ["C", 0.3324, 0.4973, 0.0135], ["C", 0.5026, 0.8314, 0.0136], ["C", 0.5017, 0.3349, 0.0136], ["C", 0.6691, 0.6675, 0.0133], ["C", 0.8362, 0.9992, 0.0149], ["C", 0.6714, 0.1686, 0.0136], ["C", 0.8343, 0.5011, 0.0126], ["C", 0.0034, 0.8312, 0.0136], ["C", 0.9997, 0.3338, 0.0141], ["Si", 0.1666, 0.6666, 0.0561], ["Si", 0.3345, 0.0001, 0.0555], ["Si", 0.1668, 0.1658, 0.0563], ["Si", 0.333, 0.4992, 0.056], ["Si", 0.5004, 0.833, 0.056], ["Si", 0.5003, 0.3338, 0.0558], ["Si", 0.6671, 0.6666, 0.0558], ["Si", 0.8336, 0.9996, 0.0565], ["Si", 0.6676, 0.1673, 0.0559], ["Si", 0.8333, 0.5003, 0.0555], ["Si", 0.0005, 0.8326, 0.056], ["Si", 0.9995, 0.3335, 0.0562], ["C", 0.1667, 0.5, 0.0701], ["C", 0.3333, 0.8333, 0.0701], ["C", 0.1667, 1.0, 0.0701], ["C", 0.3333, 0.3333, 0.0701], ["C", 0.5, 0.6667, 0.0701], ["C", 0.5, 0.1667, 0.0701], ["C", 0.6667, 0.5, 0.0701], ["C", 0.8333, 0.8333, 0.0701], ["C", 0.6667, 1.0, 0.0701], ["C", 0.8333, 0.3333, 0.0701], ["C", 0.0, 0.6667, 0.0701], ["C", 0.0, 0.1667, 0.0701], ["Si", 0.1667, 0.5, 0.1124], ["Si", 0.3333, 0.8333, 0.1124], ["Si", 0.1667, 1.0, 0.1124], ["Si", 0.3333, 0.3333, 0.1124], ["Si", 0.5, 0.6667, 0.1124], ["Si", 0.5, 0.1667, 0.1124], ["Si", 0.6667, 0.5, 0.1124], ["Si", 0.8333, 0.8333, 0.1124], ["Si", 0.6667, 1.0, 0.1124], ["Si", 0.8333, 0.3333, 0.1124], ["Si", 0.0, 0.6667, 0.1124], ["Si", 0.0, 0.1667, 0.1124], ["C", 0.1667, 0.6667, 0.1264], ["C", 0.3333, 0.0, 0.1264], ["C", 0.1667, 0.1667, 0.1264], ["C", 0.3333, 0.5, 0.1264], ["C", 0.5, 0.8333, 0.1264], ["C", 0.5, 0.3333, 0.1264], ["C", 0.6667, 0.6667, 0.1264], ["C", 0.8333, 0.0, 0.1264], ["C", 0.6667, 0.1667, 0.1264], ["C", 0.8333, 0.5, 0.1264], ["C", 0.0, 0.8333, 0.1264], ["C", 0.0, 0.3333, 0.1264], ["Si", 0.1667, 0.6667, 0.1685], ["Si", 0.3333, 0.0, 0.1685], ["Si", 0.1667, 0.1667, 0.1685], ["Si", 0.3333, 0.5, 0.1685], ["Si", 0.5, 0.8333, 0.1685], ["Si", 0.5, 0.3333, 0.1685], ["Si", 0.6667, 0.6667, 0.1685], ["Si", 0.8333, 0.0, 0.1685], ["Si", 0.6667, 0.1667, 0.1685], ["Si", 0.8333, 0.5, 0.1685], ["Si", 0.0, 0.8333, 0.1685], ["Si", 0.0, 0.3333, 0.1685], ["C", 1.0, 0.5, 0.1825], ["C", 0.1667, 0.8333, 0.1825], ["C", 0.0, 0.0, 0.1825], ["C", 0.1667, 0.3333, 0.1825], ["C", 0.3333, 0.6667, 0.1825], ["C", 0.3333, 0.1667, 0.1825], ["C", 0.5, 0.5, 0.1825], ["C", 0.6667, 0.8333, 0.1825], ["C", 0.5, 1.0, 0.1825], ["C", 0.6667, 0.3333, 0.1825], ["C", 0.8333, 0.6667, 0.1825], ["C", 0.8333, 0.1667, 0.1825], ["Si", 1.0, 0.5, 0.2247], ["Si", 0.1667, 0.8333, 0.2247], ["Si", 0.0, 0.0, 0.2247], ["Si", 0.1667, 0.3333, 0.2247], ["Si", 0.3333, 0.6667, 0.2247], ["Si", 0.3333, 0.1667, 0.2247], ["Si", 0.5, 0.5, 0.2247], ["Si", 0.6667, 0.8333, 0.2247], ["Si", 0.5, 1.0, 0.2247], ["Si", 0.6667, 0.3333, 0.2247], ["Si", 0.8333, 0.6667, 0.2247], ["Si", 0.8333, 0.1667, 0.2247], ["C", 0.1667, 0.6667, 0.2388], ["C", 0.3333, 0.0, 0.2388], ["C", 0.1667, 0.1667, 0.2388], ["C", 0.3333, 0.5, 0.2388], ["C", 0.5, 0.8333, 0.2388], ["C", 0.5, 0.3333, 0.2388], ["C", 0.6667, 0.6667, 0.2388], ["C", 0.8333, 0.0, 0.2388], ["C", 0.6667, 0.1667, 0.2388], ["C", 0.8333, 0.5, 0.2388], ["C", 0.0, 0.8333, 0.2388], ["C", 0.0, 0.3333, 0.2388], ["H", 0.1667, 0.6667, 0.2627], ["H", 0.3333, 0.0, 0.2627], ["H", 0.1667, 0.1667, 0.2627], ["H", 0.3333, 0.5, 0.2627], ["H", 0.5, 0.8333, 0.2627], ["H", 0.5, 0.3333, 0.2627], ["H", 0.6667, 0.6667, 0.2627], ["H", 0.8333, 0.0, 0.2627], ["H", 0.6667, 0.1667, 0.2627], ["H", 0.8333, 0.5, 0.2627], ["H", 0.0, 0.8333, 0.2627], ["H", 0.0, 0.3333, 0.2627], ["O", 0.3041, 0.6332, 0.6465], ["Y", 0.4853, 0.1372, 0.9335], ["O", 0.629, 0.6939, 0.6973], ["Y", 0.4992, 0.7843, 0.6738], ["O", 0.8171, 0.9557, 0.7685], ["Al", 0.1599, 0.7892, 0.6837], ["O", 0.974, 0.8173, 0.9055], ["O", 0.4806, 0.4163, 0.7315], ["O", 0.8481, 0.1479, 0.9638], ["O", 0.3099, 0.0012, 0.9036], ["O", 0.1815, 0.2097, 0.8488], ["O", 0.0265, 0.3603, 0.6958], ["Y", 0.2173, 0.8968, 0.7497], ["O", 0.4511, 0.0723, 0.7575], ["O", 0.1613, 0.8256, 0.6471], ["O", 0.2968, 0.8378, 0.7902], ["Y", 0.6155, 0.7532, 0.7437], ["Y", 0.5893, 0.4641, 0.6824], ["O", 0.6706, 0.4587, 0.786], ["O", 0.7453, 0.1849, 0.7353], ["O", 0.1753, 0.8209, 0.9625], ["Y", 0.937, 0.1512, 0.7429], ["O", 0.3647, 0.3813, 0.7913], ["O", 0.3645, 0.6006, 0.7546], ["O", 0.1651, 0.3229, 0.7451], ["Y", 0.0797, 0.3801, 0.8309], ["O", 0.1412, 0.3017, 0.965], ["O", 0.27, 0.6199, 0.8461], ["Al", 0.1455, 0.838, 0.8983], ["O", 0.1794, 0.8283, 0.8605], ["O", 0.8369, 0.2154, 0.8509], ["O", 0.8063, 0.7123, 0.7466], ["O", 0.6727, 0.3491, 0.6485], ["Y", 0.8049, 0.734, 0.8676], ["Y", 0.8507, 0.7954, 0.7915], ["Al", 0.5792, 0.02, 0.7432], ["O", 0.5409, 0.0069, 0.9632], ["O", 0.4967, 0.511, 0.9626], ["O", 0.8138, 0.661, 0.6491], ["Y", 0.3189, 0.3417, 0.9327], ["O", 0.5655, 0.4489, 0.8418], ["Al", 0.4194, 0.0849, 0.6751], ["Y", 0.5084, 0.6956, 0.9315], ["O", 0.3239, 0.664, 0.9636], ["O", 0.1807, 0.6833, 0.9088], ["O", 0.9923, 0.4915, 0.6476], ["O", 0.4846, 0.5043, 0.6474], ["Y", 0.1865, 0.15, 0.8039], ["O", 0.5484, 0.8944, 0.9101], ["Y", 0.4103, 0.2426, 0.8627], ["Y", 0.9769, 0.1294, 0.8771], ["Y", 0.1416, 0.5204, 0.7349], ["O", 0.0524, 0.654, 0.7512], ["O", 0.9907, 0.9848, 0.964], ["Y", 0.6131, 0.313, 0.7475], ["O", 0.7897, 0.4733, 0.7139], ["O", 0.6569, 0.1923, 0.7991], ["O", 0.3398, 0.5306, 0.905], ["Al", 0.9052, 0.6435, 0.7298], ["O", 0.9881, 0.4953, 0.8117], ["O", 0.9998, 0.2008, 0.7982], ["O", 0.1477, 0.3351, 0.6488], ["O", 0.6596, 0.3336, 0.9626], ["Al", 0.7476, 0.2557, 0.8813], ["O", 0.117, 0.1817, 0.9145], ["O", 0.0014, 0.0257, 0.6475], ["O", 0.089, 0.9256, 0.785], ["O", 0.9367, 0.0631, 0.7], ["O", 0.8463, 0.174, 0.6491], ["Al", 0.6985, 0.0216, 0.9364], ["O", 0.8762, 0.6707, 0.8287], ["Al", 0.545, 0.4899, 0.8049], ["O", 0.0097, 0.7769, 0.703], ["O", 0.4908, 0.9936, 0.6511], ["Al", 0.9983, 0.1392, 0.9452], ["Al", 0.4681, 0.0402, 0.8005], ["O", 0.3691, 0.1145, 0.819], ["Y", 0.1031, 0.7291, 0.8191], ["O", 0.0132, 0.5145, 0.9627], ["Al", 0.1686, 0.664, 0.9485], ["Y", 0.7878, 0.3003, 0.683], ["Y", 0.4197, 0.729, 0.8036], ["Al", 0.3486, 0.4225, 0.7533], ["O", 0.8435, 0.9266, 0.8433], ["O", 0.5169, 0.9333, 0.8289], ["O", 0.5619, 0.1614, 0.8694], ["Y", 0.4303, 0.9236, 0.8729], ["O", 0.7, 0.6865, 0.9128], ["O", 0.3403, 0.1762, 0.963], ["O", 0.5522, 0.8937, 0.7159], ["O", 0.5966, 0.6739, 0.7979], ["O", 0.1983, 0.6473, 0.6944], ["Y", 0.7579, 0.055, 0.8108], ["Al", 0.2121, 0.5542, 0.885], ["Y", 0.722, 0.4915, 0.9263], ["O", 0.3488, 0.1612, 0.6498], ["O", 0.8484, 0.9956, 0.9196], ["Y", 0.76, 0.4055, 0.8255], ["O", 0.4963, 0.3312, 0.9097], ["O", 0.7885, 0.4403, 0.8816], ["Y", 0.8554, 0.84, 0.6786], ["O", 0.5514, 0.2225, 0.6982], ["O", 0.2989, 0.9481, 0.7006], ["O", 0.5678, 0.9146, 0.7745], ["O", 0.7291, 0.1783, 0.9157], ["Al", 0.1391, 0.4956, 0.6664], ["O", 0.6843, 0.8484, 0.9628], ["Al", 0.999, 0.1754, 0.6679], ["O", 0.6865, 0.8512, 0.6469], ["O", 0.0677, 0.3818, 0.8788], ["O", 0.8362, 0.6827, 0.9615], ["Al", 0.8577, 0.8343, 0.9366]]}, "definitions": "The barrier for holes is the channel's valence edge less the insulator's, and that for electrons is the insulator's conduction edge less the channel's. By our own rule, the glass's valence edge passes over one filled level for every 20 anions, which in oxides usually puts it 0.2 to 0.7 eV under the highest, and with nitrogen can put it further. Its conduction edge passes over up to as many empty levels that are spread over fewer than ten atoms.", "run_times": ["r²SCAN and HSE06 on the channel's crystal (8 atoms): 8 s on 16 vCPUs (Intel Xeon).", "melt, quench and vibrations of the glass with PET-MAD, 6 runs (105 atoms): 1,989 to 2,184 s each on 4 vCPUs (AMD EPYC).", "r²SCAN relaxation of the glass in the DFT code, 6 runs (105 atoms): 94 to 702 s each on 16 vCPUs (AMD EPYC, Intel Xeon).", "levels of the glass in the DFT code, once with HSE06 and twice with dielectric-dependent PBE0, 6 runs (105 atoms): 182 to 399 s each on 16 vCPUs (AMD EPYC, Intel Xeon).", "melt and quench of the insulator on the channel with PET-MAD, 10 runs (280 atoms): 709 to 1,714 s each on 16 vCPUs (AMD EPYC, Intel Xeon).", "r²SCAN relaxation of the stack in the DFT code, 10 runs (376 atoms): 167 to 367 s each on 16 vCPUs (AMD EPYC)."]}